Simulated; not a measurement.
{"formula": "V2O5", "space_group": "Pbam", "property": "refractive index and optical absorption", "method": {"name": "r²SCAN by independent particles, moved to HSE06's gap, without excitons, local fields, phonons or spin–orbit coupling", "program": "dft", "known_error": "In our tests on 54 crystals with direct gaps over 1.2 eV, it missed the refractive index measured below the gap by 3% on average, while Abbe numbers were about a quarter too high, and absorption near the edge was often only half the measured."}, "notes": ["The onsets share the error of HSE06's gap. In our tests on 25 oxides of early transition metals to which it gave 2 to 4 eV, HSE06 missed the measured gap, mostly an edge of absorption, by 0.4 eV on average, and was usually too wide.", "The remaining notes are on the crystal's structure and ground state.", "The gap in r²SCAN is typically 20 to 30% too narrow, by our tests."], "caution": "The crystal's structure or ground state is in some doubt; see the notes after the results.", "structure": {"cell": {"a": 4.875, "b": 12.166, "c": 3.222}, "sites": [["V", "4g", 0.1268, 0.1363, 0], ["O", "2a", 0, 0, 0], ["O", "4g", -0.1519, 0.2079, 0], ["O", "4h", 0.2152, 0.6283, 0.5]], "relaxed_in": "r²SCAN", "starting_structure": "a calculated one from the Materials Project"}, "values": {"refractive_index_at_long_wavelengths": 2.31, "electronic_permittivity": 5.32, "refractive_index_at_589_nm": 2.47, "refractive_index_at_589_nm_by_polarisation": {"along a": 2.26, "along b": 2.54, "along c": 2.61}, "birefringence_at_long_wavelengths": 0.233, "birefringence_at_589_nm": 0.343, "abbe_number": null, "onset_of_direct_absorption_at_1_per_μm_eV": 3.13, "onset_above_band_gap_eV": 0.49, "onset_of_direct_absorption_at_10_per_μm_eV": 3.2, "direct_absorption_at_589_nm_per_μm": 0, "efficiency_of_an_ideal_solar_cell_0.5_μm_thick_by_direct_absorption_percent": 3.1}, "measured": ["Measured on V2O5 (Pmmn): electronic permittivity 4.", "Measured on V2O5 (Pmmn): refractive index 2.42."], "ground_state": {"method": "r²SCAN", "program": "dft", "energy_above_hull_meV_per_atom": 62, "magnetic_order": "none"}, "notes_on_the_results": {"notes": ["Every transition is moved up by 1.00 eV, which makes the least direct gap 2.71 eV, as in HSE06. The band gap in HSE06 is 2.64 eV, and without phonons nothing is absorbed between the two.", "The transition across r²SCAN's least direct gap, at Γ, is forbidden or nearly so: its Kane energy 2|p|²/m is under 0.01 eV. The first transition at that point whose mean Kane energy is 1 eV or more lies 0.76 eV higher.", "Direct absorption that is under 1 per μm, but can still matter in a thick piece, begins at the least direct gap of 2.71 eV.", "Some polarisation reaches 1 per μm at 3.11 eV, and at 3.36 eV all of them do, a spread of 0.25 eV. By axis, it is first reached at 3.29 eV along a, 3.36 eV along b and 3.11 eV along c.", "Up to 10 eV, the mean ε₂, smoothed, has peaks of 7.3 at 4.1 eV, 7.8 at 4.5 eV and 5.8 at 8.0 eV.", "The mean index rises by 0.1615 from 656 to 486 nm, for an Abbe number of 9.1, which doesn't count, since the crystal absorbs at or near those wavelengths.", "Sunlight (AM1.5G) offers 4.6 mA/cm² above the band gap of 2.64 eV, of which a film 500 nm thick on a mirror, with no reflection at its front, absorbs 1.4 by direct transitions. With only the radiative loss of a perfect absorber with that gap, a film's efficiency would be 3.1%.", "The remaining notes are on the crystal's structure and ground state.", "The crystal's relaxation moved far from the starting structure.", "The crystal lies 62 meV per atom above another structure of this formula, one from our own calculations in space group P4/n.", "Another structure of this formula, a measured one (COD 2020756) in space group Pmmn, lies 50 meV per atom below the crystal."]}, "run_times": {"this_property": ["HSE06 single point (14 atoms, 64 k-points): 15 s on 16 vCPUs (AMD EPYC).", "r²SCAN single point with independent-particle optics, 2 runs (14 atoms, 100 k-points): 14 s (1 k-point for the optics, 41 empty bands) and 4.5 min (62 empty bands) on 4 vCPUs (AMD EPYC).", "Together these used 23 vCPU-minutes."]}}